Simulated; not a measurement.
{"formula": "Zn2PN3", "space_group": "Cmc2_1", "property": "surface energy and band edges", "of": {"face": "(1 1 0)", "termination": "half a plane of Zn, with N at 0.21 Å beneath it as cut"}, "method": {"name": "r²SCAN on a slab, with HSE06 for the band edges that are marked so", "program": "dft", "known_error": "In our tests on ten faces, ionisation energies were on average 0.4 eV off in HSE06 and 0.8 in r²SCAN, and up to 1.1 and 1.7 too low (MgO), and seven faces' affinities 0.3 and 0.4 eV off on average, and up to 0.9 and 1.2; the surface energy is untested."}, "notes": ["The band edges are the crystal's own, and leave out the face's states in the gap.", "The cut leaves half of one plane on each side, and a face that ends in a whole plane can have very different values.", "The cut breaks 22.5 Zn–N (2.00 to 2.12 Å) bonds per nm², for the two new faces together.", "The slab is bare and stoichiometric. A learned potential (PET-OMat) chose its cut and starting positions, from which r²SCAN relaxed it, with its middle held. A reconstruction may have been missed.", "The remaining notes are on the crystal's structure and ground state.", "The gap in r²SCAN is typically 20 to 30% too narrow, by our tests."], "structure": {"cell": {"a": 9.329, "b": 5.448, "c": 4.931}, "sites": [["Zn", "8b", 0.1649, 0.1593, 0], ["P", "4a", 0, 0.3401, 0.4871], ["N", "4a", 0, 0.3811, 0.8335], ["N", "8b", 0.1445, 0.1958, 0.4043]], "relaxed_in": "r²SCAN", "starting_structure": "a calculated one from the Materials Project", "slab": {"atoms": 60, "thickness_A": 23.5, "surface_cell": {"a": 4.93, "b": 5.4, "gamma": 90.0}}}, "values": {"surface_energy_J_per_m2": 2.05, "ionisation_energy_eV": 5.92, "electron_affinity_eV": 2.8, "ionisation_energy_hse06_eV": 6.42, "electron_affinity_hse06_eV": 2.25, "gap_at_face_eV": 2.27, "filled_surface_states_above_valence_top_eV": 0.25, "empty_surface_states_below_conduction_bottom_eV": 0.6, "tensile_surface_stress_averaged_over_directions_N_per_m": 0.0, "outer_atoms_move_out_from_slab_middle_A": {"Zn": -0.29}}, "ground_state": {"method": "r²SCAN", "program": "dft", "energy_above_hull_meV_per_atom": 0, "magnetic_order": "none"}, "run_times": {"this_property": ["The learned potential PET-OMat, first guess at the structure, which DFT may not use (12 atoms): 13 s on 4 vCPUs (Intel Xeon).", "The learned potential PET-OMat, screening and relaxations of candidate slabs, 4 runs (at most 128 atoms): from 1.9 min (1 face) to 12 min (12 faces) on 16 vCPUs, summing to 19 min.", "r²SCAN relaxation in a fixed cell, 6 runs (cell with vacuum): from 28 s (36 atoms, 12 k-points, 4 steps) to 5.0 min (72 atoms, 8 k-points, 5 steps) on 16 vCPUs (AMD EPYC), summing to 12 min.", "r²SCAN single point, 9 runs: from 5 s (12 atoms, 80 k-points) to 68 s (48 atoms, 6 k-points, cell with vacuum) on 4 vCPUs, summing to 3.7 min.", "r²SCAN single point, 11 runs: from 13 s (36 atoms, 20 k-points, cell with vacuum) to 48 min (120 atoms, 60 k-points, cell with vacuum) on 16 vCPUs, summing to 70 min.", "r²SCAN single point with band energies, 3 runs (cell with vacuum): from 1.8 min (60 atoms, 20 k-points, bands at 28 k-points) to 4.7 min (72 atoms, 15 k-points, bands at 18 k-points) on 16 vCPUs (AMD EPYC), summing to 10 min.", "r²SCAN single point with band energies, 2 runs (12 atoms, bands at 1 k-point): 7 s (48 k-points) and 9 s (64 k-points) on 4 vCPUs.", "HSE06 single point, 4 runs: from 24 s (12 atoms, 48 k-points) to 6.4 min (48 atoms, 6 k-points, cell with vacuum) on 16 vCPUs (AMD EPYC), summing to 12 min.", "Together these used 33 vCPU-hours.", "These runs were for 5 cuts of its faces together."]}}